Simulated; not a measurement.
{"formula": "BaSc2S4", "space_group": "Pnma", "property": "lattice thermal conductivity", "of": {"temperature_K": 300}, "method": {"name": "the phonons' Boltzmann equation with three-phonon, four-phonon and isotope scattering, and wave-like tunnelling between branches, on forces from r²SCAN", "program": "The DFT code, phono3py 4.13 and FourPhonon 1.3, with our own scripts for the force constants", "known_error": "In our test of r²SCAN near 300 K on 44 crystals that are bonded in three dimensions, it lay typically 13% above single crystals' measured values and 50% above polycrystals', and one in ten was off by a factor of 2."}, "notes": ["The crystal is taken as perfectly ordered, and any mixing of its elements on one kind of site, as in a solid solution, would usually lower the conductivity, and greatly if their masses differ widely.", "The conductivity is a mean over directions, for the perfect lattice as it is at 0 K, whether or not that survives to this temperature.", "The force constants were fitted to the forces in 50 randomly displaced supercells, with Born charges found by perturbation theory with r²SCAN.", "The strongest bonds set the cubic forces' share, which says little of a loosely held atom.", "The carriers' medians are weighted by the heat that each mode carries, and that of the free path needn't be the product of the other two. These medians follow whichever modes still carry the heat, so more scattering can raise them.", "The carriers' speed along a direction is only its part that way, and the figures that name no direction are of the mean.", "Branches are counted from the lowest at each wavevector.", "The phonons' mesh has 195 wavevectors, and a listed mode's share of the heat is that of all its equivalent wavevectors together. The modes nearest Γ also stand for the longer waves that the mesh misses, so their shares, and those of the lowest frequencies, depend on the mesh.", "Tunnelling between branches is in the conductivity, and is left out of the shares of the heat and of the medians.", "An element's sites are numbered in the order in which the structure lists them.", "Wavevectors q are in the reciprocal axes of the conventional cell.", "The remaining notes are on the crystal's structure and ground state.", "The gap in r²SCAN is typically 20 to 30% too narrow, by our tests."], "values": {"conductivity_W_per_m_K": 3.4, "conductivity_by_axis_W_per_m_K": {"a": 2.7, "b": 5.3, "c": 2.3}, "isotopically_pure_conductivity_W_per_m_K": 3.4, "conductivity_in_100_nm_grains_W_per_m_K": 2.4, "conductivity_by_axis_within_one_100_nm_grain_W_per_m_K": {"a": 1.7, "b": 4.0, "c": 1.5}, "frequency_below_which_heat_is_carried_in_100_nm_grains_cm-1": {"50%": 73, "90%": 199}, "percent_of_heat_by_the_lowest_three_branches_in_100_nm_grains": 39, "lattice_thermal_diffusivity_mm2_per_s": 2.0, "isochoric_heat_capacity_MJ_per_m3_K": 1.66, "heat_carriers": {"median_free_path_nm": 31, "median_speed_km_per_s": 2.8, "median_lifetime_ps": 10, "percent_of_heat_capacity_that_carries_half_the_heat": 0.78}, "heat_carriers_along_the_best_direction": {"median_speed_km_per_s": 1.8, "median_lifetime_ps": 6.1, "percent_of_heat_capacity_that_carries_half_the_heat": 2.0}, "heat_carriers_along_the_worst_direction": {"median_speed_km_per_s": 2.4, "median_lifetime_ps": 20, "percent_of_heat_capacity_that_carries_half_the_heat": 0.2}, "frequency_below_which_heat_is_carried_cm-1": {"50%": 53, "90%": 176}, "percent_of_heat_by_frequency_cm-1": {"0 to 25": 7, "25 to 50": 40, "50 to 75": 18, "75 to 100": 6, "100 to 125": 6, "125 to 150": 9, "150 to 175": 3, "175 to 200": 3, "200 to 225": 2, "over 225": 5}, "percent_of_heat_by_branch": {"1": 20, "2": 19, "3": 15, "4": 3, "5": 5, "6": 2, "7 to 84": 36}, "modes_that_carry_the_most_heat": [{"branch": 3, "at": "q = (0, 1/13, 0)", "equivalent_wavevectors": 2, "frequency_cm-1": 39, "speed_km_per_s": 5.6, "lifetime_ps": 42, "percent_of_heat": 5.1}, {"branch": 3, "at": "q = (1/5, 0, 0)", "equivalent_wavevectors": 2, "frequency_cm-1": 32, "speed_km_per_s": 5.6, "lifetime_ps": 33, "percent_of_heat": 3.0}, {"branch": 3, "at": "q = (1/5, 1/13, 0)", "equivalent_wavevectors": 4, "frequency_cm-1": 49, "speed_km_per_s": 5.3, "lifetime_ps": 15, "percent_of_heat": 2.7}, {"branch": 2, "at": "q = (1/5, 1/13, 0)", "equivalent_wavevectors": 4, "frequency_cm-1": 30, "speed_km_per_s": 3.3, "lifetime_ps": 39, "percent_of_heat": 2.6}, {"branch": 2, "at": "q = (1/5, 1/13, 1/3)", "equivalent_wavevectors": 8, "frequency_cm-1": 39, "speed_km_per_s": 3.1, "lifetime_ps": 20, "percent_of_heat": 2.4}, {"branch": 1, "at": "q = (0, 1/13, 1/3)", "equivalent_wavevectors": 4, "frequency_cm-1": 32, "speed_km_per_s": 2.9, "lifetime_ps": 38, "percent_of_heat": 2.3}, {"branch": 1, "at": "q = (1/5, 1/13, 1/3)", "equivalent_wavevectors": 8, "frequency_cm-1": 36, "speed_km_per_s": 2.8, "lifetime_ps": 23, "percent_of_heat": 2.2}, {"branch": 1, "at": "q = (1/5, 0, 0)", "equivalent_wavevectors": 2, "frequency_cm-1": 18, "speed_km_per_s": 3.1, "lifetime_ps": 74, "percent_of_heat": 2.1}], "heat_capacity_weighted_anharmonic_linewidth_percent_of_frequency": 1.5, "cubic_forces_at_classical_thermal_displacements_percent_of_harmonic": 17, "four_phonon_percent_of_heat_carrying_phonons_scattering": 4, "tunnelling_percent_of_conductivity": 8}, "structure": {"cell": {"a": 11.963, "b": 3.841, "c": 13.92}, "sites": [["Ba", "4c", 0.2404, 0.25, 0.1651], ["Sc", "4c", 0.0626, 0.25, 0.3929], ["Sc", "4c", 0.0776, 0.25, 0.9002], ["S", "4c", 0.0794, 0.25, 0.5746], ["S", "4c", 0.295, 0.25, 0.8503], ["S", "4c", 0.3824, 0.25, 0.5221], ["S", "4c", 0.475, 0.25, 0.2836]], "relaxed_in": "r²SCAN", "starting_structure": "a calculated one from the Alexandria database"}, "ground_state": {"method": "r²SCAN", "program": "dft", "energy_above_hull_meV_per_atom": 0, "magnetic_order": "none"}, "notes_on_the_results": {"notes": ["The conductivity would be 4% higher without four-phonon scattering, and unchanged in the relaxation-time approximation.", "Our own correction for the longest sound waves, which phono3py's mesh samples poorly, gives 14% of the conductivity.", "The grains' walls are taken to scatter every phonon. The conductivity in grains includes 0.27 W/(m K) of tunnelling, which was calculated again with the walls' scattering added to the modes' widths. The values by axis within one grain include tunnelling.", "Tunnelling isn't calculated again for the mean values without four-phonon scattering and with one isotope of each element, but is held at 0.27 W/(m K).", "By the fitted force constants, the lowest optical mode at Γ is 60 cm⁻¹, moving the atoms mostly along c, with 63% of its kinetic energy on Ba, 23% on S (12% on S2) and 14% on Sc; and the lowest mode of the waves that double the cell, at q = (0, 0, 1/2), is 37 cm⁻¹, moving the atoms mostly along a, with 43% of its kinetic energy on Ba, 33% on S and 24% on Sc (12% on Sc1 and 11% on Sc2). Under 40 cm⁻¹ the fit can be off by tens of cm⁻¹, and can hide a weak instability. A mode can be low because its atoms are heavy, so these shares needn't show which atom is held most loosely.", "A separate calculation of its harmonic spectrum, by frozen waves, found no imaginary mode at its own wavevectors."]}, "run_times": {"this_property": ["Drawing of randomly displaced supercells: 2 s on 4 vCPUs (AMD EPYC).", "r²SCAN single point, 54 runs: from 18 s (112 atoms, 3 k-points) to 75 s (140 atoms, 2×2×2 k-mesh) on 16 vCPUs (AMD EPYC), summing to 29 min.", "r²SCAN DFPT permittivity and Born charges with their ground state (28 atoms, 24 k-points, further k-points of its own for the field's response): 57 s on 16 vCPUs (AMD EPYC).", "phono3py and FourPhonon, phonon Boltzmann transport with three-phonon scattering and randomly sampled four-phonon processes, after a fit of force constants to given forces (28 atoms, 195 three-phonon q-points): 7.7 min on 16 vCPUs (AMD EPYC).", "Together these used 10 vCPU-hours."]}}